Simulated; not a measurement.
{"formula": "PbCuAsS3", "space_group": "Pmn2_1", "property": "relaxed structure and ground state", "method": {"name": "SCAN", "program": "VASP 6.6.1", "in_general": "The crystal is relaxed with density functional theory in VASP, a plane-wave PAW code, using SCAN, a meta-GGA functional, with spin. DFT starts from a learned potential's guess (PET-MAD or PET-OMat) where that lies near the starting structure, and from the starting structure too where the guess goes far. A few collinear magnetic orders are tried wherever a moment survives, and the relaxation keeps the starting symmetry unless such an order lowers it. All this is at 0 K, for perfectly ordered crystals, without zero-point energy, spin–orbit coupling, a Hubbard U or long-range dispersion forces. VASP gives the energies, forces and stresses, and our own optimiser moves the atoms and the cell, with the stress corrected for the finite cutoff.", "caveats": ["Spin–orbit coupling, which is left out, may narrow or close this gap. In our tests on 186 insulators with lead, pooled over methods from PBE and r²SCAN to hybrids and G₀W₀, it took 0.3 eV off the gap in the median, and up to 1.4."]}, "structure": {"cell": {"a": 7.599, "b": 8.131, "c": 8.919}, "sites": [["Pb", "2a", 0, 0.0485, 0], ["Pb", "2a", 0, 0.4189, 0.3097], ["Cu", "4b", 0.2384, 0.2258, 0.7328], ["As", "2a", 0, -0.0008, 0.4682], ["As", "2a", 0, 0.5674, 0.8826], ["S", "2a", 0, 0.2472, 0.5849], ["S", "2a", 0, 0.7179, 0.1022], ["S", "4b", 0.2249, 0.0471, 0.3045], ["S", "4b", 0.2281, 0.3949, 0.9393]], "relaxed_in": "SCAN", "starting_structure": "a measured one from the Crystallography Open Database", "before_relaxation": {"space_group": "Pmn2_1", "cell": {"a": 7.634, "b": 8.076, "c": 8.737}, "sites": [["Pb", "2a", 0, 0.0537, 0], ["Pb", "2a", 0, 0.421, 0.3134], ["Cu", "4b", 0.2411, 0.2257, 0.7348], ["As", "2a", 0, 0.0041, 0.4646], ["As", "2a", 0, 0.5632, 0.8809], ["S", "2a", 0, 0.2515, 0.5863], ["S", "2a", 0, 0.722, 0.0997], ["S", "4b", 0.2247, 0.0587, 0.3013], ["S", "4b", 0.2294, 0.3958, 0.9507]]}}, "values": {"volume_Å3_per_atom": 22.96, "density_g_per_cm3": 5.33, "formation_energy_eV_per_atom": -0.374, "band_gap_eV": 0.96, "least_direct_gap_eV": 0.98, "magnetic_order": "none"}, "measured": ["Measured at an unlisted temperature: a = 7.634 Å, b = 8.076 Å and c = 8.737 Å (Edenharter et al., Zeitschrift für Kristallographie 131, 397, 1970; COD 9008199). The relaxed volume is 2.3% larger. In the measured cell, the relaxed fractional coordinates put every atom within 0.11 Å of its measured place."], "notes_on_the_results": {"notes": ["Relaxed PbCuAsS₃: space group Pmn2_1, 24 atoms in the primitive cell, 22.96 Å³ per atom, 5.33 g/cm³", "Neighbours: Pb1 has 7 S (3 at 2.83 to 2.84 and 4 at 3.21 to 3.35 Å) and 2 Cu at 3.32 Å. Pb2 has 4 S (2 at 2.81, 1 at 2.82 and 1 at 3.06 Å) [PbS₄, all to one side, with angles of 80, 85, 95 and 157°; 2 more S at 3.47 Å]. Cu has 4 S at 2.25 to 2.35 Å and 1 Pb at 3.32 Å [CuS₄ tetrahedron, angles 103 to 113°]. As1 and As2 have 3 S at 2.27 to 2.31 Å [AsS₃ trigonal pyramid]. S1 has 2 Cu at 2.25 Å, 1 As at 2.27 Å and 1 Pb at 2.82 Å. S2 has 1 As at 2.31 Å, 2 Cu at 2.35 Å and 2 Pb at 2.84 and 3.06 Å. S3 and S4 have 1 As at 2.28 to 2.29 Å, 1 Cu at 2.30 to 2.33 Å (As–S–Cu 96 to 102°) and 2 Pb (1 at 2.81 to 2.83 and 1 at 3.21 to 3.35 Å). The shortest Cu–Cu distance is 3.62 Å.", "Formation energy: −0.374 eV per atom, from fcc Pb (space group Fm-3m), fcc Cu (space group Fm-3m), grey As (space group R-3m) and orthorhombic S₈ (space group Fddd).", "Magnetism: no moments survive from a start with parallel spins.", "Band gap (SCAN): 0.96 eV, indirect, from Γ to a point near k = (0, 0.13, 0). At their nearest, the two edges' k-points lie 0.10 Å⁻¹ apart. The least direct gap is 0.98 eV, at Γ. Spin–orbit coupling, which is left out, may narrow or close this gap. In our tests on 186 insulators with lead, pooled over methods from PBE and r²SCAN to hybrids and G₀W₀, it took 0.3 eV off the gap in the median, and up to 1.4. Here k is in the reciprocal axes of the conventional cell."]}, "run_times": {"this_calculation": ["The learned potential PET-MAD, first guess at the structure, which DFT may not use (24 atoms): 19 s on 4 vCPUs (AMD EPYC).", "VASP, SCAN single point, 3 runs (24 atoms): from 6.9 min (36 k-points) to 14 min (64 k-points) on 16 vCPUs (AMD EPYC), summing to 29 min.", "The learned potential PET-OMat, finite-difference Hessian to precondition DFT's relaxation, 2 runs (24 atoms): 7 to 11 s each on 4 vCPUs (AMD EPYC).", "VASP, SCAN relaxation, 2 runs (24 atoms): 11 min (3×3×3 k-mesh, 3 steps) and 19 min (8 k-points, 5 steps) on 16 vCPUs (Intel Xeon).", "VASP, SCAN single point with band energies (24 atoms, 36 k-points, bands at 83 k-points): 35 min on 16 vCPUs (AMD EPYC).", "Together these used 25 vCPU-hours."]}}